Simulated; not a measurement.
{"material": "Rh(111) on TiO₂(001) (anatase structure)", "family": "metal films on oxides and halides", "design": {"metal": "Rh(111)", "substrate": "anatase(001)"}, "interface": "Rh(111) on TiO₂(001) (anatase structure)", "metal_structure": "fcc", "model": "A clean film on a clean face, at 0 K. It is strained to a common cell with at least six of its atoms to a layer, and never to a smaller one or a multiple of that, even where the two lattices match, so it usually meets the face at many different sites. The work of adhesion is the work to part them, or twice the metal's surface energy if that is less. The contact angle follows from it by the Young–Dupré equation.", "method": "r²SCAN+rVV10 with PAW at 450 eV, in the DFT code. The learned potential PET-MAD searched for the face's reconstruction and the film's placing, and DFT relaxed the lowest that it found, with the ceramic's lower half held and the film's outer layers rigid. There is no dipole correction. Each material's crystal and surface energy, and an insulator's band edges, were calculated once beforehand, and aren't among this design's timed runs.", "check_against_measurements": {"summary": "The work of adhesion was compared with published wetting, mostly read at second hand (Harding 1970, Ogino 1973, Li 1992, Gladkikh 2015, and others). Nearly all is of liquid drops, whose works were divided by 0.78, the median ratio of the liquids' measured tensions to the calculated surface energies. On 46 pairs, changes were 0.73 J/m² off, against 0.84 for predicting none, but changes of substrate alone were no better than predicting none, and Fe, Co and Ni on silica came out about 1 J/m² too low. So the least change is supported only for a change of metal. A single contact angle, fitted to all pairs, does better, at 0.60. Pairs that reacted in the laboratory were left out, though some are allowed here, such as Ti on MgO. The angle was not scored, and the height and the barrier are unchecked. Three pairs that were found later, on Y₂O₃ and BaTiO₃, were missed by 0.4 to 0.6 J/m², and leave those figures nearly as they are. Only 16 of the listed crystals were compared, so the rest are unchecked, as are films of Sb, Bi and compounds.", "properties": {"work of adhesion": {"bar": "missed, with an error in a change of 0.73 J/m² where at most 0.45 was allowed, and 73% of signs right where 80% were needed", "least_change_taken_as_resolved": "0.8 J/m²"}}, "failed": {"a work of adhesion's change between two substrates": "an error in a change of 0.68 J/m², against a bar of 0.45 and 0.60 for predicting no change"}}, "warnings": ["A barrier below about 1 eV may be no barrier at all, since r²SCAN's Fermi level stops near its own conduction edge, which lies up to 0.8 eV below HSE06's.", "There is no Hubbard U, and no spin unless the metal is a magnet, so electrons that pass to the oxide's cations are poorly described."], "work_of_adhesion_J_per_m2": 1.54, "work_to_part_J_per_m2": 1.54, "work_to_part_before_sides_relax_J_per_m2": 1.84, "work_to_part_by_PET_MAD_J_per_m2": 1.08, "given_back_as_sides_relax_J_per_m2": {"film": 0.09, "ceramic": 0.21}, "contact_angle_degrees": 115, "metal_surface_energy_J_per_m2": 2.67, "ceramic_surface_energy_mean_of_both_faces_J_per_m2": 1.35, "first_layer_above_highest_ceramic_atom_angstrom": 1.96, "first_layer_to_nearest_ceramic_atom": {"Rh–O": {"least_angstrom": 2.06, "mean_angstrom": 2.53, "film_atoms": 12, "film_atoms_near_the_least": 5, "near_means_within_angstrom": 0.35}, "Rh–Ti": {"least_angstrom": 2.56, "mean_angstrom": 2.94, "film_atoms": 12, "film_atoms_near_the_least": 5, "near_means_within_angstrom": 0.35}}, "in_the_top_angstrom_of_a_cell_of_the_bare_face": "2 O and 1 Ti", "area_angstrom2": 71.3, "film_principal_strains": [-0.0033, -0.0409], "angle_as_laid_between_film_shortest_in_plane_bond_and_face_shortest_repeat_degrees": 14.0, "k_mesh": [5, 2, 1], "electron_barrier_with_HSE06_edges_eV": 0.61, "ceramic_HSE06_gap_on_its_mesh_eV": 3.67, "barrier_range_over_the_middle_atoms_eV": 0.29, "barrier_definition": "The bulk's HSE06 conduction edge, lined up on the electrostatic potential at the slab's middle atoms, less the slab's r²SCAN+rVV10 Fermi level. The range is the span of those atoms' line-ups. That span is between single sites of a thin, relaxed slab, and isn't the mean's error. In 173 test designs the innermost atoms alone moved the mean by at most about 0.25 eV.", "bulk_HSE06_and_r2SCAN_edges_seconds_on_16_CPUs": 140, "structure_relaxed_by_PET_MAD": {"cell_angstrom": [[3.776, 3.776, 0.0], [-7.551, 11.327, 0.0], [0.0, 0.0, 27.811]], "elements": ["O", "O", "O", "O", "O", "Ti", "Ti", "Ti", "Ti", "Ti", "O", "O", "O", "O", "O", "O", "O", "O", "O", "O", "Ti", "Ti", "Ti", "Ti", "Ti", "O", "O", "O", "O", "O", "O", "O", "O", "O", "O", "Ti", "Ti", "Ti", "Ti", "Ti", "O", "O", "O", "O", "O", "O", "O", "O", "O", "O", "Ti", "Ti", "Ti", "Ti", "Ti", "O", "O", "O", "O", "O", "Rh", "Rh", "Rh", "Rh", "Rh", "Rh", "Rh", "Rh", "Rh", "Rh", "Rh", "Rh", "Rh", "Rh", "Rh", "Rh", "Rh", "Rh", "Rh", "Rh", "Rh", "Rh", "Rh", "Rh", "Rh", "Rh", "Rh", "Rh", "Rh", "Rh", "Rh", "Rh", "Rh", "Rh", "Rh", "Rh", "Rh", "Rh", "Rh", "Rh", "Rh", "Rh", "Rh", "Rh", "Rh", "Rh", "Rh", "Rh"], "positions_angstrom": [[-3.775, 9.238, 5.5], [-3.775, 13.013, 5.5], [0.001, 1.686, 5.5], [0.001, 5.462, 5.5], [0.001, 9.238, 5.5], [-3.775, 7.588, 6.056], [-3.775, 11.364, 6.056], [0.001, 0.037, 6.056], [0.001, 3.813, 6.056], [0.001, 7.588, 6.056], [-1.887, 7.357, 6.418], [-1.887, 11.133, 6.418], [-5.663, 11.133, 6.418], [1.888, 3.582, 6.418], [-1.887, 3.582, 6.418], [-3.775, 7.643, 7.98], [-3.775, 11.419, 7.98], [0.0, 0.092, 7.98], [0.0, 3.867, 7.98], [0.0, 7.643, 7.98], [-1.887, 7.518, 8.373], [-1.887, 11.294, 8.373], [-5.662, 11.294, 8.373], [1.889, 3.743, 8.373], [-1.887, 3.743, 8.373], [-1.888, 9.439, 8.784], [-5.664, 9.439, 8.784], [1.888, 1.888, 8.784], [1.888, 5.664, 8.784], [-1.888, 5.664, 8.784], [-1.887, 7.543, 10.36], [-1.921, 11.319, 10.384], [-5.64, 11.326, 10.376], [1.912, 3.766, 10.367], [-1.9, 3.768, 10.376], [-1.921, 9.424, 10.759], [-5.663, 9.432, 10.777], [-5.624, 13.203, 10.766], [1.89, 5.647, 10.754], [-1.89, 5.656, 10.745], [-3.79, 9.405, 11.213], [-3.759, 13.236, 11.223], [0.02, 1.904, 11.165], [-0.004, 5.648, 11.168], [-3.789, 5.679, 11.15], [-1.897, 9.283, 12.725], [-5.648, 9.508, 12.765], [-5.644, 13.226, 12.765], [1.872, 5.588, 12.702], [-1.886, 5.699, 12.713], [-3.763, 9.406, 13.215], [-3.758, 13.241, 13.232], [-0.006, 1.927, 13.109], [-0.008, 5.659, 13.137], [-3.775, 5.608, 13.094], [-3.84, 7.433, 13.656], [-3.609, 11.306, 13.63], [-3.813, 15.184, 13.656], [-0.151, 3.761, 13.652], [0.1, 7.522, 13.597], [2.925, 7.222, 15.61], [3.525, 4.617, 15.577], [-3.394, 13.477, 15.84], [-0.892, 12.888, 15.804], [-0.251, 10.422, 15.575], [0.376, 7.826, 15.624], [4.808, 9.104, 15.772], [5.421, 6.553, 15.761], [-1.522, 15.373, 15.808], [0.968, 14.766, 15.546], [1.641, 12.262, 15.743], [2.274, 9.736, 15.746], [3.328, 8.675, 17.933], [3.937, 6.136, 17.874], [-2.962, 14.967, 17.969], [-0.442, 14.327, 17.951], [0.188, 11.821, 17.959], [0.783, 9.295, 17.877], [1.462, 6.801, 17.861], [5.849, 8.04, 17.959], [-1.092, 16.851, 17.966], [-2.346, 12.428, 17.981], [2.074, 13.726, 17.818], [2.703, 11.19, 17.942], [3.76, 10.122, 20.124], [4.389, 7.605, 20.124], [5.018, 5.088, 20.124], [-0.016, 15.786, 20.124], [0.613, 13.269, 20.124], [1.242, 10.752, 20.124], [1.872, 8.234, 20.124], [2.501, 5.717, 20.124], [3.13, 3.2, 20.124], [-1.904, 13.898, 20.124], [-1.275, 11.381, 20.124], [-0.645, 8.864, 20.124], [2.921, 7.186, 22.311], [3.55, 4.668, 22.311], [-3.372, 13.478, 22.311], [-0.855, 12.849, 22.311], [-0.226, 10.332, 22.311], [0.403, 7.815, 22.311], [4.808, 9.073, 22.311], [5.438, 6.556, 22.311], [-1.484, 15.366, 22.311], [1.033, 14.737, 22.311], [1.662, 12.22, 22.311], [2.291, 9.703, 22.311]]}, "structure_relaxed_by_DFT": {"cell_angstrom": [[3.776, 3.776, 0.0], [-7.551, 11.327, 0.0], [0.0, 0.0, 27.811]], "elements": ["O", "O", "O", "O", "O", "Ti", "Ti", "Ti", "Ti", "Ti", "O", "O", "O", "O", "O", "O", "O", "O", "O", "O", "Ti", "Ti", "Ti", "Ti", "Ti", "O", "O", "O", "O", "O", "O", "O", "O", "O", "O", "Ti", "Ti", "Ti", "Ti", "Ti", "O", "O", "O", "O", "O", "O", "O", "O", "O", "O", "Ti", "Ti", "Ti", "Ti", "Ti", "O", "O", "O", "O", "O", "Rh", "Rh", "Rh", "Rh", "Rh", "Rh", "Rh", "Rh", "Rh", "Rh", "Rh", "Rh", "Rh", "Rh", "Rh", "Rh", "Rh", "Rh", "Rh", "Rh", "Rh", "Rh", "Rh", "Rh", "Rh", "Rh", "Rh", "Rh", "Rh", "Rh", "Rh", "Rh", "Rh", "Rh", "Rh", "Rh", "Rh", "Rh", "Rh", "Rh", "Rh", "Rh", "Rh", "Rh", "Rh", "Rh", "Rh", "Rh"], "positions_angstrom": [[-3.775, 9.238, 5.5], [-3.775, 13.013, 5.5], [0.001, 1.686, 5.5], [0.001, 5.462, 5.5], [0.001, 9.238, 5.5], [-3.775, 7.588, 6.056], [-3.775, 11.364, 6.056], [0.001, 0.037, 6.056], [0.001, 3.813, 6.056], [0.001, 7.588, 6.056], [-1.887, 7.357, 6.418], [-1.887, 11.133, 6.418], [-5.663, 11.133, 6.418], [1.888, 3.582, 6.418], [-1.887, 3.582, 6.418], [-3.775, 7.643, 7.98], [-3.775, 11.419, 7.98], [0.0, 0.092, 7.98], [0.0, 3.867, 7.98], [0.0, 7.643, 7.98], [-1.887, 7.518, 8.373], [-1.887, 11.294, 8.373], [-5.662, 11.294, 8.373], [1.889, 3.743, 8.373], [-1.887, 3.743, 8.373], [-1.888, 9.439, 8.784], [-5.664, 9.439, 8.784], [1.888, 1.888, 8.784], [1.888, 5.664, 8.784], [-1.888, 5.664, 8.784], [-1.924, 7.543, 10.354], [-1.942, 11.316, 10.375], [-5.664, 11.324, 10.37], [1.882, 3.767, 10.358], [-1.922, 3.767, 10.368], [-1.968, 9.427, 10.768], [-5.693, 9.431, 10.783], [-5.631, 13.206, 10.77], [1.852, 5.648, 10.758], [-1.91, 5.659, 10.754], [-3.818, 9.404, 11.214], [-3.785, 13.229, 11.201], [-0.005, 1.898, 11.159], [-0.031, 5.648, 11.162], [-3.817, 5.657, 11.153], [-1.933, 9.318, 12.741], [-5.688, 9.48, 12.761], [-5.664, 13.26, 12.768], [1.843, 5.583, 12.702], [-1.907, 5.725, 12.719], [-3.809, 9.382, 13.238], [-3.777, 13.255, 13.254], [-0.023, 1.928, 13.07], [-0.027, 5.658, 13.151], [-3.804, 5.605, 13.068], [-3.857, 7.436, 13.641], [-3.734, 11.309, 13.713], [-3.819, 15.21, 13.645], [-0.184, 3.759, 13.63], [0.08, 7.541, 13.592], [2.943, 7.23, 15.586], [3.55, 4.629, 15.571], [-3.375, 13.49, 15.769], [-0.865, 12.89, 15.764], [-0.232, 10.423, 15.561], [0.392, 7.825, 15.61], [4.822, 9.102, 15.735], [5.436, 6.572, 15.733], [-1.485, 15.376, 15.717], [0.996, 14.763, 15.559], [1.664, 12.249, 15.716], [2.29, 9.74, 15.715], [3.351, 8.683, 17.895], [3.968, 6.142, 17.845], [-2.931, 14.969, 17.912], [-0.419, 14.331, 17.916], [0.212, 11.827, 17.922], [0.817, 9.306, 17.846], [1.478, 6.799, 17.839], [5.87, 8.041, 17.916], [-1.066, 16.852, 17.926], [-2.321, 12.439, 17.926], [2.096, 13.724, 17.807], [2.726, 11.194, 17.905], [3.785, 10.122, 20.084], [4.414, 7.605, 20.084], [5.043, 5.088, 20.084], [0.009, 15.786, 20.084], [0.638, 13.269, 20.084], [1.268, 10.752, 20.084], [1.897, 8.234, 20.084], [2.526, 5.717, 20.084], [3.155, 3.2, 20.084], [-1.879, 13.898, 20.084], [-1.25, 11.381, 20.084], [-0.62, 8.864, 20.084], [2.946, 7.186, 22.272], [3.575, 4.668, 22.272], [-3.347, 13.478, 22.272], [-0.83, 12.849, 22.272], [-0.201, 10.332, 22.272], [0.428, 7.815, 22.272], [4.833, 9.073, 22.272], [5.463, 6.556, 22.272], [-1.459, 15.366, 22.272], [1.058, 14.737, 22.272], [1.687, 12.22, 22.272], [2.316, 9.703, 22.272]]}, "run_times": ["search of a film's placings with PET-MAD (108 atoms): 61 s on 16 vCPUs (AMD EPYC).", "r²SCAN+rVV10 relaxation of a slab, 5 runs (48 to 108 atoms): 38 to 580 s each on 16 vCPUs (AMD EPYC).", "r²SCAN+rVV10 levels of a slab (108 atoms): 64 s on 16 vCPUs (AMD EPYC)."]}